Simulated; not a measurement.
{"series": "surface segregation, as the face changes (dopant: Zn; its sublattice: cation sites; crystal: GaP; cover: none)", "what_changes": "the face", "about": "These values are gathered from the members' own records, and the series may have further members that aren't given here. A pair of members is compared in the methods that have both. The methods disagree on it if two put it in opposite orders, each by more than any stated margin, and it's otherwise too close to tell if one is within that margin. Signs are counted likewise. A percentage is null where the mean size is within the margin. Agreement between methods doesn't show that they're right.", "quantities": [{"quantity": "the segregation energy from a deep layer to the lowest site in the outermost layer of the atoms that it replaces, with any cover left in place, in eV", "methods_and_checks": ["Plane-wave PAW DFT on slabs in the DFT code, with no zero-point terms. The structures were relaxed with r²SCAN+rVV10, and any other method is a single point on those. This sort of step missed our check against measurements. Against 6 measured segregation enthalpies on Si(001) and Ge(001), r²SCAN+rVV10 was off by 0.29 eV on average (53% of their mean size), and too low in 4. On the same structures the error was 0.30 eV (53%) in HSE06-D3(BJ), 0.26 eV (47%) in rev-vdW-DF2, 0.28 eV (51%) in RPBE. Of 9 differences over 0.3 eV between those cases, r²SCAN+rVV10 had the right sign in 8, and was off by 0.39 eV (72%) on average. The references are all one laboratory's, from growth that may not have reached equilibrium, and no compound was checked. RPBE has no dispersion term, so can put a state that dispersion binds, as it does a large adsorbed molecule, far too high. The methods' agreement is therefore also counted without it. "], "members": [{"member": "(001)-2×4 with mixed dimers", "note": "Its own record lists a doubt. The program warned of one of its states in HSE06-D3(BJ).", "r²SCAN+rVV10": 0.15, "HSE06-D3(BJ)": -0.03, "rev-vdW-DF2": 0.14, "RPBE": 0.1}, {"member": "(110)", "note": "The program warned of one of its states in HSE06-D3(BJ).", "r²SCAN+rVV10": -0.27, "HSE06-D3(BJ)": -0.51, "rev-vdW-DF2": -0.09, "RPBE": -0.12}], "agreement": {"margin": 0.03, "all methods but RPBE": {"on_each_member's_sign": {"agree": 1, "disagree": 0, "too_close_to_tell": 1}, "on_each_pair's_order": {"agree": 1, "disagree": 0}}, "all methods": {"on_each_member's_sign": {"agree": 1, "disagree": 0, "too_close_to_tell": 1}, "on_each_pair's_order": {"agree": 1, "disagree": 0}}, "HSE06-D3(BJ) against r²SCAN+rVV10": {"on_each_member's_sign": {"agree": 1, "disagree": 0, "too_close_to_tell": 1}, "on_each_pair's_order": {"agree": 1, "disagree": 0}, "mean_difference": -0.21, "mean_absolute_difference_as_percent_of_the_mean_size": 100.0, "mean_absolute_difference_in_changes_between_members_as_percent_of_their_mean_size": 14.3}, "rev-vdW-DF2 against r²SCAN+rVV10": {"on_each_member's_sign": {"agree": 2, "disagree": 0}, "on_each_pair's_order": {"agree": 1, "disagree": 0}, "mean_difference": 0.085, "mean_absolute_difference_as_percent_of_the_mean_size": 45.2, "mean_absolute_difference_in_changes_between_members_as_percent_of_their_mean_size": 45.2}, "RPBE against r²SCAN+rVV10": {"on_each_member's_sign": {"agree": 2, "disagree": 0}, "on_each_pair's_order": {"agree": 1, "disagree": 0}, "mean_difference": 0.05, "mean_absolute_difference_as_percent_of_the_mean_size": 47.6, "mean_absolute_difference_in_changes_between_members_as_percent_of_their_mean_size": 47.6}}}, {"quantity": "the segregation energy from a deep layer to the lowest site in the second outermost layer of the atoms that it replaces, with any cover left in place, in eV", "methods_and_checks": ["Plane-wave PAW DFT on slabs in the DFT code, with no zero-point terms. The structures were relaxed with r²SCAN+rVV10, and any other method is a single point on those. This sort of step missed our check against measurements. Against 6 measured segregation enthalpies on Si(001) and Ge(001), r²SCAN+rVV10 was off by 0.29 eV on average (53% of their mean size), and too low in 4. On the same structures the error was 0.30 eV (53%) in HSE06-D3(BJ), 0.26 eV (47%) in rev-vdW-DF2, 0.28 eV (51%) in RPBE. Of 9 differences over 0.3 eV between those cases, r²SCAN+rVV10 had the right sign in 8, and was off by 0.39 eV (72%) on average. The references are all one laboratory's, from growth that may not have reached equilibrium, and no compound was checked. RPBE has no dispersion term, so can put a state that dispersion binds, as it does a large adsorbed molecule, far too high. The methods' agreement is therefore also counted without it. "], "members": [{"member": "(001)-2×4 with mixed dimers", "note": "Its own record lists a doubt. The program warned of one of its states in HSE06-D3(BJ).", "r²SCAN+rVV10": -0.34, "HSE06-D3(BJ)": -0.57, "rev-vdW-DF2": -0.27, "RPBE": -0.39}, {"member": "(110)", "note": "The program warned of one of its states in HSE06-D3(BJ).", "r²SCAN+rVV10": -0.03, "HSE06-D3(BJ)": -0.04, "rev-vdW-DF2": 0.01, "RPBE": 0.01}], "agreement": {"margin": 0.03, "all methods but RPBE": {"on_each_member's_sign": {"agree": 1, "disagree": 0, "too_close_to_tell": 1}, "on_each_pair's_order": {"agree": 1, "disagree": 0}}, "all methods": {"on_each_member's_sign": {"agree": 1, "disagree": 0, "too_close_to_tell": 1}, "on_each_pair's_order": {"agree": 1, "disagree": 0}}, "HSE06-D3(BJ) against r²SCAN+rVV10": {"on_each_member's_sign": {"agree": 1, "disagree": 0, "too_close_to_tell": 1}, "on_each_pair's_order": {"agree": 1, "disagree": 0}, "mean_difference": -0.12, "mean_absolute_difference_as_percent_of_the_mean_size": 64.9, "mean_absolute_difference_in_changes_between_members_as_percent_of_their_mean_size": 71.0}, "rev-vdW-DF2 against r²SCAN+rVV10": {"on_each_member's_sign": {"agree": 1, "disagree": 0, "too_close_to_tell": 1}, "on_each_pair's_order": {"agree": 1, "disagree": 0}, "mean_difference": 0.055, "mean_absolute_difference_as_percent_of_the_mean_size": 29.7, "mean_absolute_difference_in_changes_between_members_as_percent_of_their_mean_size": 9.7}, "RPBE against r²SCAN+rVV10": {"on_each_member's_sign": {"agree": 1, "disagree": 0, "too_close_to_tell": 1}, "on_each_pair's_order": {"agree": 1, "disagree": 0}, "mean_difference": -0.005, "mean_absolute_difference_as_percent_of_the_mean_size": 24.3, "mean_absolute_difference_in_changes_between_members_as_percent_of_their_mean_size": 29.0}}}]}